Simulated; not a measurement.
{"series": "recombinative desorption, as the cover of the other sites changes (reaction: Cl* + H* → HCl(g); crystal: Si; face: (001)-2×1 with rebonded SB steps; at the two atoms of the upper terrace's last dimer (Si–Cl and Si–H))", "what_changes": "the cover of the other sites", "about": "These values are gathered from the members' own records, and the series may have further members that aren't given here. A pair of members is compared in the methods that have both. The methods disagree on it if two put it in opposite orders, each by more than any stated margin, and it's otherwise too close to tell if one is within that margin. Signs are counted likewise. A percentage is null where the mean size is within the margin. Agreement between methods doesn't show that they're right.", "quantities": [{"quantity": "the largest rise on the whole way from the reactants to the products, any desorption included, in eV", "methods_and_checks": [{"for": ["H"], "about": "Plane-wave PAW DFT on slabs in the DFT code, with no zero-point terms. A learned potential proposed the structures, r²SCAN+rVV10 converged them, and any other method is a single point on those. This sort of step missed our check against measurements. Against 6 measured barriers to the desorption of H₂ from Si, Ge and diamond, and of HCl and HBr from Ge, with zero-point terms added and the lowest of our mechanisms for each, r²SCAN+rVV10 was off by 0.33 eV on average (15% of their mean size), and too high in 4. On the same structures the error was 0.34 eV (15%) in HSE06-D3(BJ), 0.43 eV (19%) in rev-vdW-DF2, 0.49 eV (21%) in RPBE. Of 8 differences over 0.3 eV between those cases, r²SCAN+rVV10 had the right sign in 8, and was off by 0.63 eV (39%) on average. Most of the references rest on desorption peaks with an assumed prefactor, and are uncertain by about 15%. The largest misses, on diamond, are each for one mechanism. RPBE has no dispersion term, so can put a state that dispersion binds, as it does a large adsorbed molecule, far too high. The methods' agreement is therefore also counted without it. A value “on a cluster” is a hybrid's on the slab, corrected to the named method on a cluster that is cut from it, and so isn't independent of that hybrid's."}, {"for": ["none"], "about": "Plane-wave PAW DFT on slabs in the DFT code, with no zero-point terms. A learned potential proposed the structures, r²SCAN+rVV10 converged them, and any other method is a single point on those. This sort of step missed our check against measurements. Against 6 measured barriers to the desorption of H₂ from Si, Ge and diamond, and of HCl and HBr from Ge, with zero-point terms added and the lowest of our mechanisms for each, r²SCAN+rVV10 was off by 0.33 eV on average (15% of their mean size), and too high in 4. On the same structures the error was 0.34 eV (15%) in HSE06-D3(BJ), 0.43 eV (19%) in rev-vdW-DF2, 0.49 eV (21%) in RPBE. Of 8 differences over 0.3 eV between those cases, r²SCAN+rVV10 had the right sign in 8, and was off by 0.63 eV (39%) on average. Most of the references rest on desorption peaks with an assumed prefactor, and are uncertain by about 15%. The largest misses, on diamond, are each for one mechanism. RPBE has no dispersion term, so can put a state that dispersion binds, as it does a large adsorbed molecule, far too high. The methods' agreement is therefore also counted without it."}], "members": [{"member": "H", "note": "Its own record lists a doubt. In one of its states a bare dimer is flat, and the methods disagree on what that costs.", "r²SCAN+rVV10": 2.94, "HSE06-D3(BJ)": 2.9, "rev-vdW-DF2": 2.74, "RPBE": 2.5}, {"member": "none", "note": "No saddle was found. Its own record lists a doubt.", "r²SCAN+rVV10": 2.8, "HSE06-D3(BJ)": 2.78, "rev-vdW-DF2": 2.56, "RPBE": 2.34}], "agreement": {"margin": 0.03, "all methods but RPBE": {"on_each_member's_sign": {"agree": 2, "disagree": 0}, "on_each_pair's_order": {"agree": 1, "disagree": 0}}, "all methods": {"on_each_member's_sign": {"agree": 2, "disagree": 0}, "on_each_pair's_order": {"agree": 1, "disagree": 0}}, "HSE06-D3(BJ) against r²SCAN+rVV10": {"on_each_member's_sign": {"agree": 2, "disagree": 0}, "on_each_pair's_order": {"agree": 1, "disagree": 0}, "mean_difference": -0.03, "mean_absolute_difference_as_percent_of_the_mean_size": 1.0, "mean_absolute_difference_in_changes_between_members_as_percent_of_their_mean_size": 14.3}, "rev-vdW-DF2 against r²SCAN+rVV10": {"on_each_member's_sign": {"agree": 2, "disagree": 0}, "on_each_pair's_order": {"agree": 1, "disagree": 0}, "mean_difference": -0.22, "mean_absolute_difference_as_percent_of_the_mean_size": 7.7, "mean_absolute_difference_in_changes_between_members_as_percent_of_their_mean_size": 28.6}, "RPBE against r²SCAN+rVV10": {"on_each_member's_sign": {"agree": 2, "disagree": 0}, "on_each_pair's_order": {"agree": 1, "disagree": 0}, "mean_difference": -0.45, "mean_absolute_difference_as_percent_of_the_mean_size": 15.7, "mean_absolute_difference_in_changes_between_members_as_percent_of_their_mean_size": 14.3}}}, {"quantity": "the reaction energy, in eV", "methods_and_checks": [{"for": ["H"], "about": "Plane-wave PAW DFT on slabs in the DFT code, with no zero-point terms. A learned potential proposed the structures, r²SCAN+rVV10 converged them, and any other method is a single point on those. This sort of step missed our check against measurements. Against 6 measured barriers to the desorption of H₂ from Si, Ge and diamond, and of HCl and HBr from Ge, with zero-point terms added and the lowest of our mechanisms for each, r²SCAN+rVV10 was off by 0.33 eV on average (15% of their mean size), and too high in 4. On the same structures the error was 0.34 eV (15%) in HSE06-D3(BJ), 0.43 eV (19%) in rev-vdW-DF2, 0.49 eV (21%) in RPBE. Of 8 differences over 0.3 eV between those cases, r²SCAN+rVV10 had the right sign in 8, and was off by 0.63 eV (39%) on average. Most of the references rest on desorption peaks with an assumed prefactor, and are uncertain by about 15%. The largest misses, on diamond, are each for one mechanism. RPBE has no dispersion term, so can put a state that dispersion binds, as it does a large adsorbed molecule, far too high. The methods' agreement is therefore also counted without it. A value “on a cluster” is a hybrid's on the slab, corrected to the named method on a cluster that is cut from it, and so isn't independent of that hybrid's."}, {"for": ["none"], "about": "Plane-wave PAW DFT on slabs in the DFT code, with no zero-point terms. A learned potential proposed the structures, r²SCAN+rVV10 converged them, and any other method is a single point on those. This sort of step missed our check against measurements. Against 6 measured barriers to the desorption of H₂ from Si, Ge and diamond, and of HCl and HBr from Ge, with zero-point terms added and the lowest of our mechanisms for each, r²SCAN+rVV10 was off by 0.33 eV on average (15% of their mean size), and too high in 4. On the same structures the error was 0.34 eV (15%) in HSE06-D3(BJ), 0.43 eV (19%) in rev-vdW-DF2, 0.49 eV (21%) in RPBE. Of 8 differences over 0.3 eV between those cases, r²SCAN+rVV10 had the right sign in 8, and was off by 0.63 eV (39%) on average. Most of the references rest on desorption peaks with an assumed prefactor, and are uncertain by about 15%. The largest misses, on diamond, are each for one mechanism. RPBE has no dispersion term, so can put a state that dispersion binds, as it does a large adsorbed molecule, far too high. The methods' agreement is therefore also counted without it."}], "members": [{"member": "H", "note": "Its own record lists a doubt. In one of its states a bare dimer is flat, and the methods disagree on what that costs.", "r²SCAN+rVV10": 2.94, "HSE06-D3(BJ)": 2.9, "rev-vdW-DF2": 2.74, "RPBE": 2.5}, {"member": "none", "note": "Its own record lists a doubt.", "r²SCAN+rVV10": 2.8, "HSE06-D3(BJ)": 2.78, "rev-vdW-DF2": 2.56, "RPBE": 2.28}], "agreement": {"margin": 0.03, "all methods but RPBE": {"on_each_member's_sign": {"agree": 2, "disagree": 0}, "on_each_pair's_order": {"agree": 1, "disagree": 0}}, "all methods": {"on_each_member's_sign": {"agree": 2, "disagree": 0}, "on_each_pair's_order": {"agree": 1, "disagree": 0}}, "HSE06-D3(BJ) against r²SCAN+rVV10": {"on_each_member's_sign": {"agree": 2, "disagree": 0}, "on_each_pair's_order": {"agree": 1, "disagree": 0}, "mean_difference": -0.03, "mean_absolute_difference_as_percent_of_the_mean_size": 1.0, "mean_absolute_difference_in_changes_between_members_as_percent_of_their_mean_size": 14.3}, "rev-vdW-DF2 against r²SCAN+rVV10": {"on_each_member's_sign": {"agree": 2, "disagree": 0}, "on_each_pair's_order": {"agree": 1, "disagree": 0}, "mean_difference": -0.22, "mean_absolute_difference_as_percent_of_the_mean_size": 7.7, "mean_absolute_difference_in_changes_between_members_as_percent_of_their_mean_size": 28.6}, "RPBE against r²SCAN+rVV10": {"on_each_member's_sign": {"agree": 2, "disagree": 0}, "on_each_pair's_order": {"agree": 1, "disagree": 0}, "mean_difference": -0.48, "mean_absolute_difference_as_percent_of_the_mean_size": 16.7, "mean_absolute_difference_in_changes_between_members_as_percent_of_their_mean_size": 57.1}}}]}